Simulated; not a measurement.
{"material": "amorphous SiO₂/largely crystalline HfO₂ with an oxide layer of Pa, at 3.6×10¹⁴ cations/cm²", "family": "thinner and thicker dipole layers between amorphous silica and largely crystalline hafnia", "design": {"dopant": "Pa", "codopant": null, "share": 50, "cations": 4}, "added_cations_1e14_per_cm2": {"Pa": 3.63}, "method": "Learned potentials made this structure. NEP89 quenched the two films, and PET-MAD relaxed them, and then, with every mass set to 25 u, melted the middle of the stack at 5000 K, held it at 3200 K for 4.5 ps, cooled it to 1400 K in 9 ps and then to 100 K, and relaxed it. r²SCAN at 500 eV (PAW, Γ point, dipole correction) then relaxed it for up to 12 steps, towards 0.12 eV/Å. Atoms tagged 0 stayed where the potentials put them, and those tagged 2 moved as one body. The undoped stacks' and crystalline oxides' values were calculated beforehand in the DFT code, with the same PAW files. A threshold shift is the vacuum step of a blank, which is the same stack with a layer of HfO₂, less this stack's. The blank's layer has as many cations as this one. What HSE06 adds to the blank is taken from a blank with eight. No cell was tested for whether bonds still join the silica to the hafnia.", "check_against_measurements": "At this dose the method failed its check. With La, Al and Y, mean shifts from the blank were 0.165 V off, where predicting no shift gives 0.166, though the three came out in the measured order. From the stack with no layer, which wasn't the check's zero, they were 0.05 V off. The measured values were interpolated or scaled from other doses, and the other elements and quantities are unchecked at this one. No measured shift was compared for Pa.", "limits": "There is no silicon channel, gate metal or fixed charge, and the layer was put at the interface by hand. The potentials have no explicit long-range electrostatics. PET-MAD's energies favour large dipoles more than r²SCAN's do, so it probably exaggerates differences between layers. The slab's free faces can set its gap. The melt's height is fixed by an assumed volume for each oxide, which the added thickness mostly repeats.", "note": "This is one small glass. Its step scatters from glass to glass by 0.6 to 1.2 V, depending on the layer, so only the mean of many is a prediction. A state's shares are as the DFT code divides it among the atoms, and another division would give other shares.", "zero_of_the_shifts": "The blank only adds HfO₂ to HfO₂, which should shift nothing, yet its vacuum step lies 0.21 ± 0.05 V from that of the stack with no layer, for an unknown cause. So the zero of these shifts is unsure by about that much, and those from the blank were mostly more negative than the measured ones.", "threshold_shift_of_all_cells_V": {"mean": -0.233, "standard_error": 0.067, "cells": 126, "mean_from_the_stack_with_no_layer": -0.027}, "r2SCAN": {"vacuum_step_hafnia_less_silica_eV": -1.031, "slab_gap_eV": 2.813, "highest_filled_state_shares": {"O": 0.94, "Si": 0.02, "Hf": 0.03, "Pa": 0.0}, "lowest_empty_state_shares": {"O": 0.1, "Si": 0.0, "Hf": 0.01, "Pa": 0.89}, "threshold_shift_V": -0.157, "largest_force_left_eV_per_angstrom": 0.113, "dopants": {"Pa": {"effective_coordination_number": 4.61, "oxygen_bond_angstrom": 2.125, "share_of_its_oxygens_on_Si": 0.58, "share_of_its_oxygens_on_Hf": 0.42}}, "Si_O_Si_bridges": 42, "oxygens_on_one_Si": 12, "O_O_bonds": 0}, "structure_from_the_learned_potentials": {"cell_angstrom": [10.5, 10.5, 28.0], "elements": "O O O O O O Si O O O O O Si Si O O Si O O Si O O Si Si O O O Si O Si Si O O O O O Si O O O Si O O Si Si Si O Si Si Si Si Si O O Si Si O O O O O Si O O Si O O O O O O O Hf O Hf Hf O Hf Hf Hf O Hf O O O O O O O Hf Hf O Hf Hf O O O O Hf O O O Hf O O O O Hf O O O O O Hf O O O Hf Hf Hf O Hf O O O Hf Hf O O O O O O O O O O Hf Hf O O O Hf O O O O O Pa O Pa O O O O O Pa Pa", "tags": "11011101000011110100001111110101011001101010001011111001111110011000000121112121222212212121211121221121211211122111211112222122112212222121112211111111111111", "positions_angstrom": [[6.127, 8.332, 10.302], [1.734, 5.908, 11.388], [5.738, 10.232, 6.169], [3.11, 7.118, 13.296], [9.69, 9.395, 14.161], [4.519, 1.682, 10.371], [6.43, 6.566, 7.397], [9.61, 6.855, 11.113], [1.25, 0.537, 7.282], [0.655, 1.933, 5.162], [3.642, 8.702, 6.607], [6.142, 5.999, 8.919], [8.657, 0.159, 14.452], [5.218, 7.008, 9.898], [10.062, 1.24, 8.895], [9.225, 2.086, 11.04], [0.728, 7.141, 7.798], [2.224, 1.908, 9.313], [9.621, 7.134, 5.252], [8.644, 1.46, 8.136], [10.139, 5.967, 7.556], [3.02, 0.403, 5.489], [9.198, 4.35, 14.322], [6.969, 9.342, 11.307], [7.11, 5.766, 12.227], [8.47, 9.934, 10.912], [6.108, 0.178, 11.629], [9.398, 0.61, 11.654], [0.461, 9.756, 5.056], [3.174, 5.956, 12.163], [0.999, 1.764, 8.319], [9.518, 5.481, 13.165], [2.16, 6.698, 7.146], [0.962, 7.375, 9.353], [1.883, 1.567, 15.492], [4.944, 6.432, 6.683], [1.363, 0.512, 5.666], [7.782, 2.559, 8.964], [7.12, 8.446, 12.625], [7.773, 0.113, 7.91], [3.44, 0.834, 9.525], [8.379, 9.39, 5.74], [1.635, 5.549, 15.407], [7.14, 9.61, 6.797], [4.124, 10.233, 6.546], [3.674, 7.267, 7.318], [5.066, 2.29, 13.043], [10.28, 2.947, 6.146], [0.713, 7.099, 10.907], [6.885, 8.512, 14.217], [1.824, 9.873, 11.797], [8.667, 5.696, 11.774], [8.675, 4.523, 10.644], [0.056, 8.493, 7.203], [9.87, 8.713, 5.75], [5.549, 1.693, 11.626], [2.708, 9.921, 13.16], [0.491, 0.322, 11.721], [10.463, 3.358, 14.238], [7.944, 7.475, 14.87], [6.667, 2.89, 11.293], [9.252, 5.818, 6.199], [8.962, 2.128, 6.684], [4.482, 6.27, 11.165], [8.083, 3.043, 10.479], [9.746, 4.379, 5.556], [3.961, 7.389, 8.913], [6.796, 8.162, 7.46], [7.65, 5.815, 6.605], [4.055, 0.388, 8.04], [0.745, 3.134, 7.462], [2.791, 10.165, 10.476], [5.235, 6.657, 21.413], [3.427, 4.352, 17.131], [5.298, 0.399, 17.711], [8.512, 5.614, 17.542], [5.234, 2.773, 22.887], [6.932, 8.272, 18.829], [3.484, 4.069, 22.517], [1.974, 0.586, 17.354], [1.735, 2.774, 22.889], [6.986, 9.32, 22.514], [10.485, 0.29, 21.128], [6.984, 2.819, 20.932], [8.933, 4.122, 18.802], [5.237, 8.025, 22.884], [5.234, 10.466, 22.939], [1.423, 8.506, 15.528], [3.483, 2.818, 20.932], [1.8, 5.581, 17.619], [3.485, 9.32, 22.514], [8.676, 6.893, 19.242], [6.982, 4.069, 22.517], [0.1, 2.862, 18.801], [3.691, 1.709, 17.371], [6.897, 6.87, 17.347], [3.485, 0.291, 21.125], [7.156, 10.038, 14.657], [8.733, 6.656, 21.415], [10.488, 8.07, 20.928], [0.737, 3.747, 17.034], [8.685, 1.688, 19.268], [10.485, 9.317, 22.516], [1.776, 4.235, 19.185], [3.486, 5.542, 21.128], [6.894, 9.649, 17.351], [5.228, 4.224, 18.973], [1.734, 6.655, 21.412], [10.471, 6.626, 17.397], [6.948, 4.36, 17.234], [7.739, 3.709, 14.07], [8.735, 8.024, 22.886], [8.734, 10.466, 22.944], [7.013, 3.035, 18.801], [3.68, 9.717, 16.83], [1.912, 1.649, 19.225], [10.486, 2.817, 20.935], [8.618, 0.356, 17.578], [10.369, 8.259, 18.751], [3.52, 3.108, 18.859], [0.065, 1.144, 17.686], [5.236, 1.406, 21.414], [3.486, 8.069, 20.93], [1.734, 5.215, 22.94], [5.234, 5.215, 22.941], [5.235, 5.545, 17.364], [1.734, 1.406, 21.416], [8.736, 2.775, 22.889], [5.376, 8.15, 14.637], [3.477, 6.948, 17.15], [8.731, 5.215, 22.943], [6.983, 5.542, 21.127], [1.785, 6.946, 19.249], [6.988, 8.07, 20.929], [1.734, 8.024, 22.883], [6.987, 0.294, 21.126], [1.736, 10.465, 22.942], [3.451, 8.242, 18.732], [10.484, 4.069, 22.518], [9.649, 8.98, 16.896], [5.15, 6.909, 19.198], [6.909, 1.638, 17.379], [8.737, 1.407, 21.418], [10.482, 5.542, 21.129], [8.738, 9.43, 19.162], [5.092, 9.453, 19.096], [3.53, 4.58, 12.939], [9.207, 5.269, 15.666], [1.863, 3.546, 15.141], [1.649, 9.371, 18.488], [10.017, 7.642, 15.205], [8.998, 1.016, 15.717], [8.696, 0.936, 13.065], [5.299, 5.12, 15.219], [5.273, 1.684, 19.334], [1.17, 8.392, 11.734], [3.334, 8.554, 14.781], [5.813, 4.379, 13.412]]}, "structure_after_r2SCAN": {"cell_angstrom": [10.5, 10.5, 28.0], "elements": "O O O O O O Si O O O O O Si Si O O Si O O Si O O Si Si O O O Si O Si Si O O O O O Si O O O Si O O Si Si Si O Si Si Si Si Si O O Si Si O O O O O Si O O Si O O O O O O O Hf O Hf Hf O Hf Hf Hf O Hf O O O O O O O Hf Hf O Hf Hf O O O O Hf O O O Hf O O O O Hf O O O O O Hf O O O Hf Hf Hf O Hf O O O Hf Hf O O O O O O O O O O Hf Hf O O O Hf O O O O O Pa O Pa O O O O O Pa Pa", "tags": "11011101000011110100001111110101011001101010001011111001111110011000000121112121222212212121211121221121211211122111211112222122112212222121112211111111111111", "positions_angstrom": [[6.176, 8.319, 10.253], [1.961, 5.719, 11.318], [5.738, 10.232, 6.169], [3.17, 6.91, 13.303], [9.903, 8.689, 14.352], [4.5, 1.422, 10.48], [6.43, 6.566, 7.397], [9.808, 6.466, 11.395], [1.25, 0.537, 7.282], [0.655, 1.933, 5.162], [3.642, 8.702, 6.607], [6.142, 5.999, 8.919], [8.934, -0.499, 14.636], [5.248, 7.033, 9.856], [10.059, 1.299, 8.926], [9.012, 1.721, 11.238], [0.728, 7.141, 7.798], [2.232, 1.849, 9.326], [9.621, 7.134, 5.252], [8.644, 1.46, 8.136], [10.139, 5.967, 7.556], [3.02, 0.403, 5.489], [9.357, 3.646, 14.405], [7.025, 9.121, 11.393], [7.324, 5.373, 12.509], [8.546, 9.609, 11.004], [6.233, -0.011, 11.774], [9.442, 0.272, 11.757], [0.461, 9.756, 5.056], [3.396, 5.834, 12.111], [0.999, 1.764, 8.319], [9.758, 4.828, 13.303], [2.16, 6.698, 7.146], [0.889, 7.237, 9.385], [2.008, 0.378, 15.711], [4.944, 6.432, 6.683], [1.363, 0.512, 5.666], [7.743, 2.459, 9.04], [7.116, 8.111, 12.638], [7.773, 0.113, 7.91], [3.412, 0.728, 9.515], [8.379, 9.39, 5.74], [1.892, 4.377, 15.613], [7.14, 9.61, 6.797], [4.124, 10.233, 6.546], [3.674, 7.267, 7.318], [5.045, 1.963, 13.164], [10.28, 2.947, 6.146], [0.831, 6.85, 10.94], [6.962, 8.016, 14.255], [1.862, 9.678, 11.671], [8.859, 5.275, 11.986], [8.764, 4.205, 10.766], [0.056, 8.493, 7.203], [9.87, 8.713, 5.75], [5.532, 1.437, 11.722], [2.773, 9.806, 13.01], [0.546, 0.131, 11.601], [10.561, 2.574, 14.404], [8.01, 6.918, 14.87], [6.587, 2.699, 11.378], [9.252, 5.818, 6.199], [8.962, 2.128, 6.684], [4.606, 6.368, 11.159], [8.03, 2.79, 10.593], [9.746, 4.379, 5.556], [3.961, 7.389, 8.913], [6.796, 8.162, 7.46], [7.65, 5.815, 6.605], [4.055, 0.388, 8.04], [0.745, 3.134, 7.462], [2.755, 9.971, 10.319], [5.434, 5.629, 21.641], [3.608, 3.3, 17.347], [5.471, -0.589, 17.875], [8.724, 4.627, 17.734], [5.433, 1.745, 23.114], [7.127, 7.277, 19.037], [3.683, 3.041, 22.744], [2.148, -0.447, 17.652], [1.934, 1.746, 23.116], [7.185, 8.292, 22.742], [10.684, -0.738, 21.356], [7.183, 1.792, 21.16], [9.144, 3.112, 18.977], [5.436, 6.998, 23.112], [5.433, 9.438, 23.166], [1.648, 7.575, 15.505], [3.682, 1.791, 21.159], [1.993, 4.573, 17.805], [3.684, 8.292, 22.742], [8.9, 5.876, 19.443], [7.181, 3.042, 22.744], [0.271, 1.838, 19.046], [3.843, 0.715, 17.614], [7.122, 5.897, 17.551], [3.684, -0.736, 21.352], [7.39, 9.482, 14.795], [8.932, 5.628, 21.642], [10.687, 7.042, 21.156], [0.888, 2.666, 17.224], [8.852, 0.68, 19.486], [10.684, 8.289, 22.743], [1.938, 3.222, 19.369], [3.685, 4.514, 21.355], [7.096, 8.663, 17.558], [5.417, 3.208, 19.191], [1.933, 5.628, 21.64], [10.687, 5.688, 17.541], [7.153, 3.385, 17.456], [7.87, 3.108, 14.079], [8.934, 6.997, 23.113], [8.933, 9.438, 23.171], [7.193, 2.038, 19.015], [3.845, 8.868, 16.798], [2.107, 0.636, 19.478], [10.684, 1.789, 21.162], [8.793, -0.608, 17.781], [10.567, 7.229, 18.981], [3.707, 2.106, 19.089], [0.258, 0.082, 17.997], [5.435, 0.378, 21.641], [3.685, 7.041, 21.157], [1.933, 4.187, 23.167], [5.433, 4.188, 23.169], [5.416, 4.562, 17.59], [1.933, 0.378, 21.644], [8.935, 1.747, 23.117], [5.395, 7.832, 14.626], [3.65, 5.849, 17.529], [8.93, 4.187, 23.17], [7.182, 4.514, 21.354], [1.918, 5.907, 19.5], [7.187, 7.042, 21.156], [1.933, 6.996, 23.111], [7.186, -0.734, 21.354], [1.934, 9.437, 23.169], [3.636, 7.144, 19.05], [10.682, 3.042, 22.746], [9.873, 8.056, 17.073], [5.4, 5.898, 19.454], [7.074, 0.661, 17.571], [8.936, 0.379, 21.645], [10.681, 4.514, 21.356], [8.942, 8.414, 19.347], [5.22, 8.433, 19.208], [3.991, 4.494, 12.77], [9.322, 4.54, 15.772], [1.943, 2.424, 15.396], [1.9, 8.31, 18.686], [10.116, 6.891, 15.353], [9.271, 0.22, 15.991], [9.037, 0.368, 13.304], [5.472, 4.411, 15.486], [5.474, 0.651, 19.541], [1.261, 8.183, 11.716], [3.344, 8.439, 14.668], [5.966, 3.971, 13.578]]}, "run_times": ["melt and quench of 2 cells with the learned potential PET-MAD, 64 runs (158 atoms): 2,570 to 5,644 s each on 4 vCPUs (AMD EPYC, Intel Xeon).", "r²SCAN relaxation, 128 runs (158 atoms): 248 to 4,506 s each on 16 vCPUs (AMD EPYC, Intel Xeon).", "HSE06 single point, 4 runs (158 atoms): 393 to 903 s each on 16 vCPUs (AMD EPYC, Intel Xeon)."]}